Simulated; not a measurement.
{"material": "Fd-3m ScNi₂(111) on Pm-3m VTc(111)", "family": "joints between two conductors", "design": {"substrate": "VTc", "film": "ScNi2", "fit": 1}, "method": "One abrupt interface between two stoichiometric slabs in vacuum, at 0 K, with the film strained to the substrate. Each crystal was relaxed beforehand in r²SCAN+rVV10 in VASP. The learned potential PET-MAD ranked its faces and endings, and with D3 chose the arrangement, and but for a ferromagnet set the film's thinning and inner displacements and each slab's far face, which DFT holds as they are. r²SCAN+rVV10 in our DFT code (PAW, 480 eV, dipole correction) relaxed up to 6 Å on each side of the interface, and the same atoms of each slab alone, for up to three pairs of endings. The values are those of the pair with the highest work of separation less what its two cuts cost in the potential.", "check_against_measurements": {"summary": "The works were compared with published values for 30 pairs. The 6 pairs of solid elements, whose values rest on estimated surface energies, were 0.27 J/m² off (root mean square), but the 24 of a metal on a carbide, nitride or boride, mostly measured as liquid drops and then raised by 28% (the median by which the solid metals' calculated surface energies exceed their liquids' measured surface tensions), were 1.3 J/m² too high on average, and their differences hardly beat predicting none (1.15 against 1.26 J/m²). The work functions of 41 faces, nearly all of elements, were 0.31 eV off, and 0.11 eV too low on average. Works between other compounds, and the distance, are unchecked. About a fifth of the library was added after this comparison: most of its magnets, ordered alloys and semimetals, every crystal of over 24 atoms, and those with Pr, Nd or a noble gas.", "properties": {"work of separation": {"bar": "missed, with an error in a change of 1.18 J/m², against a bar of 0.45 and 1.44 for predicting no change", "least_change_taken_as_resolved": "1.45 J/m²"}, "contact potential": {"bar": "missed, with an error in a change of 0.41 eV, against a bar of 0.30 and 0.82 for predicting no change", "least_change_taken_as_resolved": "0.45 eV"}}}, "known_limit": "Where a line on other endings gives only their values, their warnings weren't printed. Such an ending may have a field, charge in its bands, next to no gap or rearranged atoms, as about half of those in a test of junctions did.", "warnings": ["Nothing tests whether the two crystals would react, or whether this interface could be grown. Other faces, endings or oxygen contents can give very different values."], "substrate": {"formula": "VTc", "space_group": "Pm-3m", "lattice_lengths_A": [3.003, 3.003, 3.003], "face": "(111)", "cells_in_the_ending": 1, "outer_planes_before_relaxing": "V, Tc at 0.9 Å, V at 1.7 Å, Tc at 2.6 Å", "bare_work_function_eV": 4.0}, "film": {"formula": "ScNi2", "space_group": "Fd-3m", "lattice_lengths_A": [6.838, 6.838, 6.838], "face": "(111)", "cells_in_the_ending": 1, "outer_planes_before_relaxing": "Ni₃, Sc at 1.5 Å, Ni at 2.0 Å, Sc at 2.5 Å", "bare_work_function_eV": 4.74}, "fit": "3 cells of ScNi₂(111) on 4 of VTc(111), with [11-2] along [10-1], in 62.5 Å² and 110 atoms; the film is strained by +1.4% and +1.4% in the plane and −0.9% along its normal", "values": {"work_of_separation_J_per_m2": 4.15, "shortest_distance_across_A": 2.28, "contact_potential_eV": 0.75}, "standard_errors": {"work_of_separation_J_per_m2": 0.04, "contact_potential_eV": 0.57, "shortest_distance_across_A": 0.04}, "definitions": {"work_of_separation_J_per_m2": "The energy to part the interface into two relaxed slabs, with the film still strained.", "shortest_distance_across_A": "The shortest distance between an atom of the substrate and one of the film.", "contact_potential_eV": "The film's work function less the substrate's, on the bare faces that join.", "standard_errors": "Rough allowances for tied endings, a field in a slab or charge in r²SCAN's bands. They aren't statistical, and leave out the method's own error."}, "search": ["the learned potential PET-MAD, with D3's dispersion, relaxed 48 placings of 6 pairs of endings, and has a work of separation of 4.37 J/m² for this one", "VTc ends, before relaxing and in one cell of its face, in V, Tc at 0.9 Å, V at 1.7 Å, Tc at 2.6 Å", "ScNi₂ ends, before relaxing and in one cell of its face, in Ni₃, Sc at 1.5 Å, Ni at 2.0 Å, Sc at 2.5 Å"], "other_endings": ["in the same DFT with VTc ending in Tc, V at 0.9 Å, Tc at 1.7 Å, V at 2.6 Å, which ranks 0.05 J/m² behind: contact potential +0.57 eV and work of separation 4.11 J/m²", "in the same DFT with VTc ending in Tc, V at 0.9 Å, Tc at 1.7 Å, V at 2.6 Å and ScNi₂ ending in Sc, Ni at 0.5 Å, Sc at 1.0 Å, Ni₃ at 2.5 Å, which ranks 0.10 J/m² behind: contact potential −0.38 eV and work of separation 4.07 J/m²", "another pair of endings ties with the first, in this ranking or in the potential's alone, so its values could have come first"], "bonding": "shortest distance across 2.28 Å (Ni–V, the film's atom first); contacts within 1.17 times their covalent radii and 0.7 Å of both atoms' shortest: Ni–V 20.8 per nm² at 2.28–2.96 Å, Ni–Tc 14.4 per nm² at 2.60–2.72 Å", "structure": {"cell_A": [[8.494, 0.0, 0.0], [-4.247, 7.356, 0.0], [0.0, 0.0, 35.84]], "symbols": "Tc V Tc V Tc V Tc V Tc V Tc V Tc V Tc V Tc V Tc V Tc V Tc V Tc V Tc V Tc V Tc V Tc V Tc V Tc V Tc V Tc V Tc V Tc V Tc V Tc V Tc V Tc V Tc V Sc Ni Sc Ni Ni Ni Sc Ni Sc Ni Ni Ni Sc Ni Sc Ni Ni Ni Sc Ni Sc Ni Ni Ni Sc Ni Sc Ni Ni Ni Sc Ni Sc Ni Ni Ni Sc Ni Sc Ni Ni Ni Sc Ni Sc Ni Ni Ni Sc Ni Sc Ni Ni Ni", "substrate_atoms": 56, "positions_from_the_learned_potential_A": [[2.12, 1.22, 6.67], [4.25, 7.35, 7.39], [0.0, 2.45, 8.17], [2.12, 1.23, 9.01], [4.25, 7.36, 9.9], [0.0, 2.45, 10.75], [2.12, 1.23, 11.62], [4.25, 7.35, 12.47], [0.0, 2.44, 13.35], [2.13, 1.23, 14.17], [4.25, 7.31, 15.05], [-0.01, 2.4, 15.93], [2.13, 1.22, 16.73], [-4.11, 7.14, 17.47], [0.0, 4.9, 6.67], [6.37, 3.67, 7.39], [-2.12, 6.13, 8.17], [0.0, 4.9, 9.01], [6.37, 3.68, 9.9], [-2.12, 6.13, 10.75], [-0.0, 4.9, 11.62], [6.37, 3.68, 12.46], [-2.11, 6.14, 13.35], [0.01, 4.92, 14.16], [-2.12, 3.68, 14.97], [-2.07, 6.15, 15.94], [-0.05, 4.95, 16.76], [-2.11, 3.68, 17.32], [6.37, 1.22, 6.67], [0.0, 7.35, 7.39], [4.25, 2.45, 8.17], [6.37, 1.23, 9.01], [0.0, 7.36, 9.9], [4.25, 2.45, 10.75], [6.37, 1.23, 11.62], [4.25, 0.01, 12.47], [4.23, 2.45, 13.35], [6.38, 1.22, 14.16], [4.29, 0.03, 15.06], [4.21, 2.49, 15.95], [6.44, 1.24, 16.76], [4.39, 0.24, 17.49], [4.25, 4.9, 6.67], [2.12, 3.67, 7.39], [2.12, 6.13, 8.17], [4.25, 4.9, 9.01], [2.12, 3.68, 9.9], [2.12, 6.13, 10.75], [4.25, 4.9, 11.62], [2.12, 3.68, 12.47], [2.12, 6.13, 13.36], [4.23, 4.9, 14.17], [2.09, 3.7, 15.06], [2.13, 6.13, 16.0], [4.23, 4.84, 16.77], [1.85, 3.66, 17.49], [4.97, 6.1, 29.17], [3.55, 3.64, 28.72], [2.14, 6.1, 28.14], [4.26, 2.42, 26.79], [2.13, 3.65, 26.79], [4.26, 4.87, 26.79], [2.13, 6.1, 25.23], [4.96, 6.1, 24.83], [3.55, 3.65, 24.34], [1.42, 7.33, 22.89], [3.56, 6.1, 22.89], [1.42, 4.87, 22.89], [3.52, 3.65, 21.4], [2.13, 6.11, 20.98], [4.97, 6.06, 20.27], [2.94, 4.98, 19.04], [4.93, 3.66, 19.1], [3.04, 2.29, 18.93], [4.97, 1.19, 29.17], [-0.69, 6.1, 28.72], [2.14, 1.19, 28.14], [0.01, 4.87, 26.79], [-2.12, 6.1, 26.79], [0.01, 7.33, 26.79], [2.13, 1.2, 25.23], [4.96, 1.2, 24.83], [-0.7, 6.1, 24.34], [1.43, 2.43, 22.85], [3.55, 1.19, 22.86], [-2.83, 7.32, 22.86], [-0.69, 6.13, 21.4], [2.13, 1.19, 20.89], [5.0, 1.22, 20.3], [-1.63, 7.21, 18.92], [0.75, 5.96, 19.03], [-1.37, 4.89, 19.12], [0.72, 3.64, 29.17], [7.8, 1.19, 28.72], [6.38, 3.65, 28.14], [4.26, 7.32, 26.79], [6.37, 1.19, 26.79], [0.01, 2.42, 26.79], [6.38, 3.65, 25.23], [0.72, 3.65, 24.83], [7.8, 1.2, 24.34], [5.67, 4.88, 22.9], [-0.69, 3.65, 22.89], [5.67, 2.42, 22.9], [7.81, 1.16, 21.4], [6.37, 3.64, 21.01], [0.68, 3.66, 20.3], [7.09, 2.39, 19.11], [0.73, 1.45, 18.94], [6.93, 0.0, 19.01]], "relaxed_positions_A": [[2.12, 1.22, 6.67], [4.25, 7.35, 7.39], [0.0, 2.45, 8.17], [2.12, 1.23, 9.01], [4.25, 7.36, 9.9], [0.0, 2.45, 10.75], [2.12, 1.23, 11.62], [4.23, 7.36, 12.51], [-0.02, 2.44, 13.36], [2.11, 1.24, 14.2], [4.24, 7.32, 15.08], [-0.03, 2.41, 15.98], [2.1, 1.23, 16.8], [-4.16, 7.13, 17.53], [0.0, 4.9, 6.67], [6.37, 3.67, 7.39], [-2.12, 6.13, 8.17], [0.0, 4.9, 9.01], [6.37, 3.68, 9.9], [-2.12, 6.13, 10.75], [0.0, 4.9, 11.62], [6.35, 3.68, 12.51], [-2.12, 6.14, 13.36], [-0.01, 4.92, 14.2], [-2.15, 3.69, 15.02], [-2.09, 6.16, 15.97], [-0.07, 4.96, 16.81], [-2.14, 3.69, 17.39], [6.37, 1.22, 6.67], [0.0, 7.35, 7.39], [4.25, 2.45, 8.17], [6.37, 1.23, 9.01], [0.0, 7.36, 9.9], [4.25, 2.45, 10.75], [6.37, 1.23, 11.62], [4.24, 0.01, 12.51], [4.22, 2.47, 13.36], [6.35, 1.23, 14.21], [4.26, 0.05, 15.09], [4.17, 2.5, 15.99], [6.41, 1.24, 16.82], [4.37, 0.22, 17.54], [4.25, 4.9, 6.67], [2.12, 3.67, 7.39], [2.12, 6.13, 8.17], [4.25, 4.9, 9.01], [2.12, 3.68, 9.9], [2.12, 6.13, 10.75], [4.25, 4.9, 11.62], [2.11, 3.69, 12.51], [2.11, 6.14, 13.37], [4.22, 4.92, 14.21], [2.06, 3.69, 15.09], [2.09, 6.14, 16.01], [4.2, 4.86, 16.82], [1.84, 3.71, 17.55], [4.97, 6.11, 29.24], [3.56, 3.66, 28.79], [2.14, 6.12, 28.22], [4.26, 2.43, 26.86], [2.13, 3.66, 26.86], [4.26, 4.89, 26.86], [2.13, 6.12, 25.31], [4.96, 6.12, 24.9], [3.55, 3.67, 24.42], [1.42, 7.35, 22.95], [3.56, 6.11, 22.95], [1.42, 4.88, 22.95], [3.52, 3.66, 21.49], [2.12, 6.11, 21.05], [4.97, 6.08, 20.34], [2.93, 4.97, 19.14], [4.92, 3.68, 19.17], [3.03, 2.32, 18.97], [4.97, 1.21, 29.24], [-0.69, 6.11, 28.79], [2.14, 1.21, 28.22], [0.01, 4.89, 26.86], [-2.12, 6.12, 26.86], [0.01, 7.34, 26.86], [2.13, 1.22, 25.31], [4.96, 1.21, 24.9], [-0.7, 6.12, 24.42], [1.42, 2.44, 22.91], [3.55, 1.2, 22.91], [-2.83, 7.34, 22.91], [-0.69, 6.14, 21.49], [2.14, 1.21, 20.93], [4.98, 1.24, 20.36], [-1.62, 7.22, 18.98], [0.75, 5.98, 19.1], [-1.37, 4.9, 19.17], [0.72, 3.66, 29.24], [7.8, 1.21, 28.79], [6.39, 3.66, 28.22], [4.26, 7.34, 26.86], [6.38, 1.21, 26.86], [0.01, 2.44, 26.86], [6.38, 3.67, 25.31], [0.72, 3.67, 24.9], [7.8, 1.22, 24.42], [5.67, 4.89, 22.95], [-0.7, 3.66, 22.95], [5.67, 2.43, 22.96], [7.8, 1.17, 21.48], [6.38, 3.66, 21.06], [0.68, 3.67, 20.38], [7.09, 2.4, 19.16], [0.71, 1.45, 18.99], [6.94, 0.02, 19.11]], "largest_force_eV_per_A": 0.015}, "run_times": ["structure search with the learned potential PET-MAD and D3 (110 atoms): 192 s on 16 vCPUs (AMD EPYC).", "r²SCAN+rVV10 relaxation of a slab in our DFT code, 7 runs (54 to 110 atoms): 43 to 511 s each on 16 vCPUs (AMD EPYC, Intel Xeon).", "r²SCAN+rVV10 single point of a slab in our DFT code, 7 runs (54 to 110 atoms): 53 to 253 s each on 16 vCPUs (AMD EPYC, Intel Xeon)."]}